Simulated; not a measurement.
{"formula": "AuZn4", "space_group": "I4/m", "property": "Mössbauer parameters", "of": {"nucleus": "197Au"}, "method": {"name": "r²SCAN", "program": "dft", "known_error": "Those of linear gold(I) were 11 to 38% too small, and those of square-planar gold(III) up to 1.9 mm/s off, most of all where the measured one is near zero."}, "notes": ["Spin–orbit coupling is left out, which can move the gradients at and beside Au. In our tests it moved some heavy elements' by next to nothing, and Bi's in Bi₂Se₃ by over half.", "The line was fitted to shifts from −1.47 to +2.45 mm/s, so one outside that range may be further off."], "values": {"sites": {"Au": {"isomer_shift_mm_per_s": null, "quadrupole_splitting_mm_per_s": 0.49, "Vzz_1e21_V_per_m2": 4.67, "asymmetry": 0, "Vzz_axis": "along c"}}}, "structure": {"cell": {"a": 6.182, "c": 3.83}, "sites": [["Au", "2a", 0, 0, 0], ["Zn", "8h", 0.1941, 0.4019, 0]], "relaxed_in": "r²SCAN", "starting_structure": "a calculated one from the Alexandria database"}, "ground_state": {"method": "r²SCAN", "program": "dft", "energy_above_hull_meV_per_atom": 41, "magnetic_order": "none"}, "notes_on_the_results": {"notes": ["The parameters are for atoms at rest. Velocities are for the γ ray of 77.3 keV. The splitting has the sign of eQVzz, for the ground level's tabulated quadrupole moment Q of +547 mb (Stone, IAEA, INDC(NDS)-0833, 2021).", "At Au the isomer shift comes out as +2.52 mm/s.", "By Löwdin's projections in the DFT code, Au's d orbitals hold 9.75 electrons, and dxy + dx²−y² − (dxz + dyz)/2 − dz² is 0.00, with z along the axis of Vzz. These counts move charge from anions to cations, so they compare only between sites with like neighbours, and to about 0.03 electron. A positive imbalance makes Vzz more positive, but uneven p orbitals, which aren't counted, often outweigh it.", "The isomer shift is against a source in Pt, from the density at the nucleus by a straight line that is fitted to the measured shifts of 12 sites. It misses those by nearly a fifth of their range, so the shift isn't given as a value."]}, "run_times": {"this_property": ["r²SCAN single point with electric field gradients (5 atoms, 5,625 k-points): 35 s on 4 vCPUs (Intel Xeon).", "r²SCAN single point with electric field gradients on a coarser k-mesh as a check (5 atoms, 2,592 k-points): 31 s on 4 vCPUs (Intel Xeon).", "r²SCAN single point (5 atoms, 1,215 k-points): 16 s on 4 vCPUs (AMD EPYC).", "Together these used 5.5 vCPU-minutes."]}}